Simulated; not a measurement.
{"formula": "SrYAgSeS2", "space_group": "Cmcm", "property": "Seebeck coefficient against doping and temperature", "of": {"carriers": "holes"}, "method": {"name": "Boltzmann equation at a constant relaxation time, on HSE06's bands with spin–orbit coupling, as our own script fitted them to its levels and r²SCAN's", "program": "The DFT code and BoltzTraP2 26.3.1", "known_error": "In our only tests with gaps over 1 eV in r²SCAN, on three oxides and TiCoSb, whose gaps reach 2.2 eV, it fell short of all 14 measured coefficients, typically by a third. Our checks add no k-points between the lines that a note describes, so a value can occasionally be off by several times what they show, above all where many bands cross near an edge, as in a supercell."}, "notes": ["Each mass is that of one parabolic band with as many holes and the same conductivity or Seebeck coefficient.", "The values without an axis are for grains of all orientations side by side.", "While one sign of carrier conducts, the coefficient depends on how the relaxation time changes with energy, and not on its length. The second set of values has scattering in proportion to the density of states, which in doped crystals missed measurements by more, nearly always falling short, and sometimes had the wrong sign.", "Doping only moves the Fermi level in the static crystal's bands, which is crude at 10²¹ per cm³. Phonon drag and polarons are left out, and whether the crystal can be so doped or so heated isn't calculated.", "The remaining notes are on the crystal's structure and ground state.", "r²SCAN puts Cu's and Ag's filled d levels too high, so such a compound's gap is typically 0.6 to 1.1 eV too narrow, and can close."], "values": {"net_doping_per_cm3": [1e+18, 1e+19, 1e+20, 1e+21], "seebeck_coefficient_microvolt_per_K": {"300 K": [488, 296, 144, 56], "600 K": [624, 427, 244, 96], "900 K": [691, 493, 300, 126]}, "seebeck_coefficient_with_scattering_by_density_of_states_microvolt_per_K": {"300 K": [409, 216, 64, 34], "600 K": [527, 330, 154, 60], "900 K": [602, 405, 218, 81]}, "seebeck_coefficient_by_axis_microvolt_per_K": {"a": {"300 K": [483, 291, 141, 58], "600 K": [624, 428, 246, 100], "900 K": [695, 497, 304, 132]}, "b": {"300 K": [487, 293, 130, 36], "600 K": [600, 404, 218, 88], "900 K": [678, 481, 290, 150]}, "c": {"300 K": [494, 302, 148, 55], "600 K": [627, 430, 245, 93], "900 K": [688, 490, 296, 118]}}, "conductivity_over_relaxation_time_1e18_per_ohm_m_s": {"300 K": [0.035, 0.34, 2.9, 24], "600 K": [0.028, 0.27, 2.6, 23], "900 K": [0.025, 0.25, 2.4, 21]}, "conductivity_over_relaxation_time_by_axis_1e18_per_ohm_m_s": {"a": {"300 K": [0.049, 0.48, 3.9, 34], "600 K": [0.038, 0.38, 3.6, 33], "900 K": [0.035, 0.35, 3.4, 31]}, "b": {"300 K": [0.0068, 0.066, 0.56, 3.0], "600 K": [0.0048, 0.048, 0.44, 2.9], "900 K": [0.0039, 0.039, 0.37, 3.0]}, "c": {"300 K": [0.048, 0.47, 4.1, 34], "600 K": [0.039, 0.39, 3.8, 33], "900 K": [0.035, 0.35, 3.4, 30]}}, "fermi_level_below_the_valence_band_top_eV": {"300 K": [-0.08, -0.02, 0.06, 0.23], "600 K": [-0.23, -0.11, 0.02, 0.22], "900 K": [-0.41, -0.23, -0.05, 0.2]}, "conductivity_mass_in_electron_masses": {"300 K": [0.82, 0.84, 0.99, 1.2], "600 K": [1.0, 1.0, 1.1, 1.2], "900 K": [1.1, 1.1, 1.2, 1.3]}, "seebeck_mass_in_electron_masses": {"300 K": [0.96, 0.99, 1.2, 1.9], "600 K": [1.4, 1.4, 1.5, 1.7], "900 K": [1.5, 1.5, 1.6, 1.6]}, "highest_power_factor_over_relaxation_time_1e10_W_per_m_K2_s": {"300 K": 8.2, "600 K": 23, "900 K": 36}, "doping_at_that_power_factor_per_cm3": {"300 K": 5e+20, "600 K": 6e+20, "900 K": 7e+20}, "seebeck_coefficient_at_that_power_factor_microvolt_per_K": {"300 K": 81, "600 K": 131, "900 K": 156}, "with_a_coefficient_of_at_least_100_microvolt_per_K": {"highest_power_factor_over_relaxation_time_1e10_W_per_m_K2_s": {"300 K": 7.8}, "doping_at_that_power_factor_per_cm3": {"300 K": 3e+20}, "seebeck_coefficient_at_that_power_factor_microvolt_per_K": {"300 K": 100}}, "gap_of_these_bands_eV": 2.39}, "structure": {"cell": {"a": 4.06, "b": 13.579, "c": 10.621}, "sites": [["Ag", "4c", 0, 0.4747, 0.25], ["Sr", "4c", 0, 0.765, 0.25], ["Y", "4a", 0, 0, 0], ["Se", "4c", 0, 0.0961, 0.25], ["S", "8f", 0, 0.3667, 0.0605]], "relaxed_in": "r²SCAN", "starting_structure": "a calculated one from the Open Quantum Materials Database"}, "ground_state": {"method": "r²SCAN", "program": "dft", "energy_above_hull_meV_per_atom": 70, "magnetic_order": "none"}, "notes_on_the_results": {"notes": ["The bands are r²SCAN's, corrected by a fit to HSE06's own levels at 36 k-points. Near the edges the fit misses a point that is left out of it by about 2 meV, on average.", "The bands have a gap of 2.39 eV, against a gap of 1.90 eV in r²SCAN with spin–orbit coupling.", "Within 0.3 eV of their top, the valence bands have maxima at Γ (one valley) and at Γ (one valley, 0.11 eV lower).", "The sums count the calculated bands' states within 1.2 eV of the band edges, with BoltzTraP2's limit on the Fermi function's argument (fd._FD_XMAX) set to 60. For the second set, our script finds the mean squared velocity at each energy in bins of 0.005 meV, on up to eight randomly shifted k-meshes.", "BoltzTraP2 interpolated the bands from 408 k-points that symmetry leaves distinct, and misses further points near the edges by about 1 meV. The crystal's lattice planes lie up to 10.6 Å apart, so each k-point near a band edge was put on a line of 12 across the zone, at right angles to those planes. As a check, the sums were repeated with lines of half as many, and with a Fourier series that is smoother from one line to the next, each time with other random shifts. That changes the given tables of Seebeck coefficients and conductivities by 2% or less, with a coefficient's size taken as at least 86 μV/K and at most 500.", "The highest power factor is sought among the dopings of 10¹⁷ to 10²¹ per cm³ that give the coefficient the carriers' own sign, and leave the Fermi level within 0.5 eV of the gap. At 300 K its coefficient is under 100 μV/K in size, so the carriers' own conduction of heat would leave a poor thermoelectric."]}, "run_times": {"this_property": ["r²SCAN+SOC single point with band energies, 4 runs (12 atoms, 48 k-points): from 14 s (bands at 6 k-points) to 64 s (bands at 99 k-points) on 16 vCPUs (Intel Xeon), summing to 2.5 min.", "Gaussian-process model of a hybrid's correction to the bands, 3 runs: 1 s each on 4 vCPUs, summing to 3 s.", "HSE06+SOC single point with band energies, 2 runs (12 atoms, 12 k-points, light settings): 1.8 min (bands at 18 k-points) and 3.5 min (bands at 12 k-points) on 16 vCPUs (Intel Xeon).", "r²SCAN+SOC single point with band energies, 3 runs (12 atoms, 48 k-points): from 67 s (bands at 77 k-points) to 77 s (bands at 76 k-points) on 16 vCPUs (Intel Xeon), summing to 3.6 min.", "BoltzTraP2, band interpolation and Boltzmann transport, 3 runs (12 atoms, 9 bands): from 11 s to 13 s (both of those: 408 irreducible k-points) on 4 vCPUs (AMD EPYC), summing to 37 s.", "BoltzTraP2, band interpolation and search for valleys (12 atoms, 9 bands, 185 irreducible k-points): 4 s on 4 vCPUs (AMD EPYC).", "Together these used 3.1 vCPU-hours."]}}